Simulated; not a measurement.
{"formula": "AgCuZnSnSe4", "space_group": "I-4", "property": "quasiparticle band gap", "method": {"name": "G₀W₀ from HSE06 with the DFT code's correction for the incomplete basis, without phonons or spin–orbit coupling, but for the values that name the coupling", "program": "The DFT code, with the basis correction from", "known_error": "In our tests on 40 compounds of Cu, G₀W₀ from HSE06 with the basis correction and the self-energy's diagonal alone missed 27 measured band gaps by 0.2 eV on average (by 5% in the median) and by 0.9 at worst, and was too wide in 20 and too narrow in 7. It lay from 0.15 eV above to 0.96 eV above the 13 measured optical gaps, which excitons can lower, and differed from them by 14% in the median. Spin–orbit coupling was included in 1 of those tests."}, "notes": ["For the gap with spin–orbit coupling, each band edge is moved as the coupling moves it in r²SCAN."], "values": {"band_gap_eV": 1.1, "gap_type": "direct", "valence_top_at": "Γ", "conduction_bottom_at": "Γ", "least_direct_gap_eV": 1.1, "numerical_error_eV": 0.25, "quasiparticle_weight_at_valence_top": 0.74, "quasiparticle_weight_at_conduction_bottom": 0.78, "gap_between_the_same_states_in_HSE06_eV": 0.79, "gap_between_the_same_states_with_bare_exchange_eV": 6.8, "band_gap_with_spin_orbit_eV": 1.07, "least_direct_gap_with_spin_orbit_eV": 1.07}, "measured": ["Measured on ZnCuAgSnSe4 (alloy, I-4): band gap 1.12 eV (film)."], "structure": {"cell": {"a": 5.804, "c": 11.531}, "sites": [["Ag", "2a", 0, 0, 0], ["Cu", "2c", 0, 0.5, 0.25], ["Zn", "2b", 0, 0, 0.5], ["Sn", "2d", 0, 0.5, 0.75], ["Se", "8g", 0.2257, 0.2497, 0.3727]], "relaxed_in": "r²SCAN+rVV10", "starting_structure": "a calculated one from the Open Quantum Materials Database"}, "ground_state": {"method": "r²SCAN+rVV10", "program": "dft", "energy_above_hull_meV_per_atom": 21, "band_gap_eV": 0.11, "band_gap_with_spin_orbit_eV": 0.07, "magnetic_order": "none"}, "notes_on_the_results": {"notes": ["On 64 k-points, with the screening and the empty bands cut off at 100 eV, G₀W₀'s gap is an unconverged 0.80 eV between the final edge states. Extrapolating the mesh, from 32 and 64 points, changes that by +0.06 eV. The DFT code's own correction for the incomplete basis, taken from two further runs on that finer mesh, one without it and one with it and with the program's own choice of bands and screening cutoff, changes it by +0.25 eV. The numerical error is about ±0.25 eV, mostly from the basis. The basis's share of that error isn't measured for this crystal, but is taken as 40% of the correction, and at least 0.25 eV.", "The compact d levels of Ag, Cu and Zn converge very slowly with the basis in GW, so where they form a band edge, the gap rests on the DFT code's correction for that basis, and may be off by a few tenths of an eV. Its accuracy isn't established for Zn, where the error may be larger.", "With the coupling, r²SCAN's least direct gap is 0.10 eV. Its bands are taken not to be inverted, since the states on the gap's two sides don't exchange their weights on the elements.", "As is usual, this G₀W₀ takes only the self-energy's diagonal, and linearises the quasiparticle equation. The weights Z are from the runs without the basis correction.", "The DFT code gives the quasiparticle levels and their correction for the basis, and our own scripts extrapolate them in k-points and interpolate them onto a denser mesh of k-points."]}, "run_times": {"this_property": ["G₀W₀@HSE06 quasiparticle energies with their ground state, 2 runs (8 atoms, 505 bands, 100 eV screening cutoff): 35 s (32 k-points) and 65 s (4×4×4 k-mesh) on 16 vCPUs.", "r²SCAN+rVV10 single point with band energies (8 atoms, 128 k-points, bands at 11 k-points): 20 s on 4 vCPUs (Intel Xeon Platinum 8488C).", "G₀W₀@HSE06 quasiparticle energies without the basis correction, with their ground state (8 atoms, 4×4×4 k-mesh, 505 bands, 100 eV screening cutoff): 12 min on 4 vCPUs (Intel Xeon).", "G₀W₀@HSE06 quasiparticle energies with the basis correction, with their ground state (8 atoms, 4×4×4 k-mesh, 327 bands, 100 eV screening cutoff): 22 min on 4 vCPUs (Intel Xeon).", "r²SCAN single point, 2 runs (8 atoms): 15 s (200 k-points) and 30 s (4×4×4 k-mesh) on 4 vCPUs.", "r²SCAN single point with band energies, 4 runs (8 atoms): from 11 s (75 k-points, bands at 7 k-points) to 27 s (128 k-points, bands at 97 k-points) on 4 vCPUs (Intel Xeon), summing to 64 s.", "r²SCAN+SOC single point with band energies, 2 runs (8 atoms, 75 k-points): 13 s (bands at 7 k-points) and 23 s (with a search for the band edges over many further k-points) on 16 vCPUs (Intel Xeon).", "Together these used 3.0 vCPU-hours."]}}